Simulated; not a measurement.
{"formula": "Ba4Si2Te5Se3", "space_group": "P1", "property": "electronic permittivity and Born charges", "method": {"name": "HSE06 perturbation theory, with the ions held, on the structure from r²SCAN+rVV10", "program": "dft", "known_error": "In our tests of HSE06 on 19 crystals without moments, the electronic permittivity was typically 2% from the measured one, and at worst 35% too low."}, "notes": ["The indices and the reflectance, at normal incidence, hold well below the gap and above the vibrations, and the polarisability is by Clausius and Mossotti's relation. A single permittivity is a mean over directions, and the single index and the reflectance follow from the mean electronic permittivity. The principal indices are listed lowest first, and the birefringence is their spread.", "Tensors have x along a and y in the plane of a and b, and a Born tensor is that of the atom at its site's listed position, with a row for each direction of the field. An element's sites are numbered in the structure's order.", "The structure's stability wasn't tested in HSE06.", "The values leave out spin–orbit coupling.", "The remaining notes are on the crystal's structure and ground state.", "The gap in r²SCAN+rVV10 is typically 20 to 30% too narrow, by our tests.", "With spin–orbit coupling a gap in r²SCAN+rVV10 is usually too narrow, so it needn't be nearer the real one than the gap without."], "caution": "Some of these results are doubtful; see the notes after them.", "structure": {"cell": {"a": 7.277, "b": 7.364, "c": 9.447, "alpha": 71.27, "beta": 89.91, "gamma": 89.97}, "sites": [["Ba", "1a", 0, 0, 0], ["Ba", "1a", 0.0003, 0.9572, 0.5092], ["Ba", "1a", 0.4804, 0.4639, 0.3772], ["Ba", "1a", 0.4864, 0.4251, 0.9035], ["Si", "1a", 0.487, 0.0049, 0.7416], ["Si", "1a", 0.9902, 0.4149, 0.1545], ["Te", "1a", 0.4928, 0.8086, 0.5677], ["Te", "1a", 0.494, 0.8429, 0.0202], ["Te", "1a", 0.754, 0.2279, 0.6791], ["Te", "1a", 0.9918, 0.6124, 0.3273], ["Te", "1a", 0.9946, 0.5866, 0.8785], ["Se", "1a", 0.2387, 0.216, 0.2095], ["Se", "1a", 0.2412, 0.2033, 0.6866], ["Se", "1a", 0.7433, 0.2169, 0.2097]], "relaxed_in": "r²SCAN+rVV10", "starting_structure": "a guess, made by putting other elements into another crystal's structure, and relaxing or resizing it with learned potentials"}, "values": {"electronic_permittivity": 5.85, "refractive_index": 2.42, "principal_refractive_indices": [2.381, 2.417, 2.455], "birefringence": 0.074, "reflectance_below_the_gap": 0.172, "electronic_polarisability_Å3_per_formula_unit": 70.7, "electronic_permittivity_tensor": [[5.8, 0.06, -0.03], [0.06, 5.76, 0.12], [-0.03, 0.12, 5.97]], "born_charges_e": [{"site": "Ba1", "mean": 2.54, "tensor": [[2.56, -0.02, -0.01], [-0.02, 2.86, 0.23], [-0.01, 0.02, 2.2]]}, {"site": "Ba2", "mean": 2.93, "tensor": [[2.77, 0, 0.02], [-0.02, 2.65, -0.11], [0.01, 0.12, 3.36]]}, {"site": "Ba3", "mean": 2.93, "tensor": [[2.83, 0.01, 0.1], [0, 2.55, -0.16], [0.11, 0.08, 3.41]]}, {"site": "Ba4", "mean": 2.54, "tensor": [[2.64, -0.04, -0.05], [-0.05, 2.85, 0.27], [-0.06, 0.04, 2.15]]}, {"site": "Si1", "mean": 2.21, "tensor": [[1.93, 0.02, 0], [0.07, 2.2, 0.29], [-0.01, 0.26, 2.5]]}, {"site": "Si2", "mean": 2.29, "tensor": [[1.95, -0.03, -0.01], [-0.01, 2.22, 0.28], [-0.01, 0.29, 2.71]]}, {"site": "Te1", "mean": -2.07, "tensor": [[-1.64, -0.08, -0.05], [-0.05, -2.54, -0.71], [-0.02, -0.79, -2.04]]}, {"site": "Te2", "mean": -1.97, "tensor": [[-1.55, -0.02, 0.08], [-0.02, -1.73, 0.34], [0.02, 0.49, -2.62]]}, {"site": "Te3", "mean": -1.62, "tensor": [[-1.8, 0.01, 0.03], [0.06, -1.55, -0.01], [-0.04, -0.06, -1.51]]}, {"site": "Te4", "mean": -2.1, "tensor": [[-1.64, -0.01, 0.02], [-0.03, -2.5, -0.65], [0, -0.81, -2.16]]}, {"site": "Te5", "mean": -1.93, "tensor": [[-1.52, 0.01, 0], [0.01, -1.69, 0.24], [0.03, 0.45, -2.59]]}, {"site": "Se1", "mean": -1.92, "tensor": [[-2.13, 0.04, -0.08], [0.08, -1.79, -0.01], [-0.02, -0.04, -1.84]]}, {"site": "Se2", "mean": -1.93, "tensor": [[-2.25, 0.19, -0.13], [0.07, -1.76, -0.01], [-0.01, -0.02, -1.79]]}, {"site": "Se3", "mean": -1.9, "tensor": [[-2.15, -0.08, 0.08], [-0.09, -1.77, 0.01], [0.02, -0.02, -1.79]]}]}, "ground_state": {"method": "r²SCAN+rVV10", "program": "dft", "energy_above_hull_meV_per_atom": 7, "magnetic_order": "none"}, "notes_on_the_results": {"notes": ["Those differ slightly, which adds to the error of any difference between the runs, and can by itself fail a check.", "The field's first k-mesh was too coarse, so HSE06's response is from a finer one."]}, "run_times": {"this_property": ["HSE06 single point (14 atoms, 12 k-points): 43 s on 16 vCPUs (Intel Xeon).", "HSE06 DFPT permittivity and Born charges with their ground state (14 atoms, 12 k-points): 11 min on 32 vCPUs (Intel Xeon).", "r²SCAN DFPT permittivity and Born charges with their ground state (14 atoms, 12 k-points): 2.5 min on 16 vCPUs (Intel Xeon).", "r²SCAN DFPT permittivity and Born charges with their ground state (14 atoms, 36 k-points, 80-point k-mesh for the density and further k-points of its own for the field's response): 3.8 min on 16 vCPUs (Intel Xeon).", "HSE06 DFPT permittivity and Born charges with their ground state (14 atoms, 48 k-points, further k-points of its own for the field's response): 17 min on 32 vCPUs (Intel Xeon).", "Together these used 17 vCPU-hours."]}}